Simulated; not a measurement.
{"series": "A free film of Hf0.5Zr0.5O2 with faces that come from the fluorite cube's {111}, 5 layers of cations thick, at its crystal's own lattice, with 6 × (H2O taken up) on each face of the cell", "what_changes": "the phase and its face", "about": "These values are gathered from the members' own records, and the series may have further members that aren't given here. A pair of members is compared in the methods that have both. The methods disagree on it if two put it in opposite orders, each by more than any stated margin, and it's otherwise too close to tell if one is within that margin. Signs are counted likewise. A percentage is null where the mean size is within the margin. Agreement between methods doesn't show that they're right.", "quantities": [{"quantity": "the mean surface energy of its two faces, against free H2O at 0 K, in J/m²", "methods_and_checks": ["Single points, in VASP unless another code is named, on r²SCAN+rVV10 structures that the learned potential PET-MAD searched, at 0 K with static nuclei. One-shot HSE06 is HSE06's energy and levels on r²SCAN+rVV10's orbitals, without self-consistency. r²SCAN+rVV10's adsorption energies of water, with no vibrations, against 10 heats measured on oxides' powders: 39% off on average (our mark is 25%), and 10 are too large in size; the changes between them are 59% off (mark 50%), and 26 of 33 go the right way. This missed our marks. r²SCAN+rVV10's adsorption energies of water and ammonia, with no vibrations, against 6 from thermal desorption off single faces of TiO2 and MgO: 24% off on average (our mark is 25%), and 5 are too large in size; the changes between them are 40% off (mark 50%), and 6 of 6 go the right way. This met our marks. r²SCAN+rVV10's surface energies with water, against 7 measured on powders: 62% off on average (our mark is 25%), and 0 are too large in size; the changes between them are 92% off (mark 50%), and 13 of 17 go the right way. This missed our marks. A search with twice the effort, from another seed, found a lower form, by over 0.02 J/m², in 3 of 34 films with an ending or moved ions that keep their phase. The largest gain was 0.09 J/m², or 8% of their mean surface energy. The records give the forms so found, but a film with no such start may have missed as much."], "members": [{"member": "monoclinic (P2₁/c), (-111)", "note": "Some of its molecules are on no cation, and its levels depend on how those are turned, so they aren't compared.", "r²SCAN+rVV10": -0.961, "r²SCAN": -0.903, "PBEsol": -1.032, "LDA": -1.589, "one-shot HSE06": -0.68}, {"member": "monoclinic (P2₁/c), (111)", "note": "It lies on another cut of the crystal than the one that breaks the fewest bonds, on which it ended higher or left its phase. Its cut leaves part of a rumpled layer on each face, so each of its layers here joins parts of two. Like films may lie on either cut, and a difference between them can be mainly due to that. The bare film that its change counts from lies on another cut of the crystal, so that change includes rearranging the film from one cut to the other. Some of its molecules are on no cation, and its levels depend on how those are turned, so they aren't compared.", "r²SCAN+rVV10": -0.731, "r²SCAN": -0.692, "PBEsol": -0.78, "LDA": -1.321, "one-shot HSE06": -0.472}, {"member": "polar orthorhombic (Pca2₁), (111)", "note": "Its faces have over 11 μC/cm² of uncancelled charge. Some of its molecules are on no cation, and its levels depend on how those are turned, so they aren't compared."}, {"member": "tetragonal (P4₂/nmc), (101)", "note": "The bare film that its change counts from is only metastable, 0.03 J/m² over one that has left the phase, in r²SCAN+rVV10. Some of its molecules are on no cation, and its levels depend on how those are turned, so they aren't compared.", "r²SCAN+rVV10": -0.866, "r²SCAN": -0.82, "PBEsol": -0.914, "LDA": -1.461, "one-shot HSE06": -0.593}], "agreement": {"margin": 0.02, "all methods": {"on_each_member's_sign": {"agree": 3, "disagree": 0}, "on_each_pair's_order": {"agree": 3, "disagree": 0}}, "r²SCAN against r²SCAN+rVV10": {"on_each_member's_sign": {"agree": 3, "disagree": 0}, "on_each_pair's_order": {"agree": 3, "disagree": 0}, "mean_difference": 0.0477, "mean_absolute_difference_as_percent_of_the_mean_size": 5.6, "mean_absolute_difference_in_changes_between_members_as_percent_of_their_mean_size": 8.3}, "PBEsol against r²SCAN+rVV10": {"on_each_member's_sign": {"agree": 3, "disagree": 0}, "on_each_pair's_order": {"agree": 3, "disagree": 0}, "mean_difference": -0.056, "mean_absolute_difference_as_percent_of_the_mean_size": 6.6, "mean_absolute_difference_in_changes_between_members_as_percent_of_their_mean_size": 10.0}, "LDA against r²SCAN+rVV10": {"on_each_member's_sign": {"agree": 3, "disagree": 0}, "on_each_pair's_order": {"agree": 3, "disagree": 0}, "mean_difference": -0.604, "mean_absolute_difference_as_percent_of_the_mean_size": 70.9, "mean_absolute_difference_in_changes_between_members_as_percent_of_their_mean_size": 16.5}, "one-shot HSE06 against r²SCAN+rVV10": {"on_each_member's_sign": {"agree": 3, "disagree": 0}, "on_each_pair's_order": {"agree": 3, "disagree": 0}, "mean_difference": 0.271, "mean_absolute_difference_as_percent_of_the_mean_size": 31.8, "mean_absolute_difference_in_changes_between_members_as_percent_of_their_mean_size": 9.6}}}, {"quantity": "the film's energy over the compound's usual crystal, against free H2O at 0 K, in meV per cation", "methods_and_checks": ["Single points, in VASP unless another code is named, on r²SCAN+rVV10 structures that the learned potential PET-MAD searched, at 0 K with static nuclei. One-shot HSE06 is HSE06's energy and levels on r²SCAN+rVV10's orbitals, without self-consistency. r²SCAN+rVV10's adsorption energies of water, with no vibrations, against 10 heats measured on oxides' powders: 39% off on average (our mark is 25%), and 10 are too large in size; the changes between them are 59% off (mark 50%), and 26 of 33 go the right way. This missed our marks. r²SCAN+rVV10's adsorption energies of water and ammonia, with no vibrations, against 6 from thermal desorption off single faces of TiO2 and MgO: 24% off on average (our mark is 25%), and 5 are too large in size; the changes between them are 40% off (mark 50%), and 6 of 6 go the right way. This met our marks. r²SCAN+rVV10's surface energies with water, against 7 measured on powders: 62% off on average (our mark is 25%), and 0 are too large in size; the changes between them are 92% off (mark 50%), and 13 of 17 go the right way. This missed our marks. A search with twice the effort, from another seed, found a lower form, by over 0.02 J/m², in 3 of 34 films with an ending or moved ions that keep their phase. The largest gain was 0.09 J/m², or 8% of their mean surface energy. The records give the forms so found, but a film with no such start may have missed as much."], "members": [{"member": "monoclinic (P2₁/c), (-111)", "note": "Some of its molecules are on no cation, and its levels depend on how those are turned, so they aren't compared.", "r²SCAN+rVV10": -263.6, "r²SCAN": -247.9, "PBEsol": -283.3, "LDA": -436.1, "one-shot HSE06": -186.5}, {"member": "monoclinic (P2₁/c), (111)", "note": "It lies on another cut of the crystal than the one that breaks the fewest bonds, on which it ended higher or left its phase. Its cut leaves part of a rumpled layer on each face, so each of its layers here joins parts of two. Like films may lie on either cut, and a difference between them can be mainly due to that. The bare film that its change counts from lies on another cut of the crystal, so that change includes rearranging the film from one cut to the other. Some of its molecules are on no cation, and its levels depend on how those are turned, so they aren't compared.", "r²SCAN+rVV10": -223.5, "r²SCAN": -211.5, "PBEsol": -238.5, "LDA": -403.8, "one-shot HSE06": -144.3}, {"member": "polar orthorhombic (Pca2₁), (111)", "note": "Its faces have over 11 μC/cm² of uncancelled charge. Some of its molecules are on no cation, and its levels depend on how those are turned, so they aren't compared.", "r²SCAN+rVV10": -162.8, "r²SCAN": -134.3, "PBEsol": -164.4, "LDA": -332.8, "one-shot HSE06": -59.5}, {"member": "tetragonal (P4₂/nmc), (101)", "note": "The bare film that its change counts from is only metastable, 0.03 J/m² over one that has left the phase, in r²SCAN+rVV10. Some of its molecules are on no cation, and its levels depend on how those are turned, so they aren't compared.", "r²SCAN+rVV10": -148.8, "r²SCAN": -116.7, "PBEsol": -150.4, "LDA": -326.4, "one-shot HSE06": -40.9}], "agreement": {"margin": 3.0, "all methods": {"on_each_member's_sign": {"agree": 4, "disagree": 0}, "on_each_pair's_order": {"agree": 6, "disagree": 0}}, "r²SCAN against r²SCAN+rVV10": {"on_each_member's_sign": {"agree": 4, "disagree": 0}, "on_each_pair's_order": {"agree": 6, "disagree": 0}, "mean_difference": 22.1, "mean_absolute_difference_as_percent_of_the_mean_size": 11.1, "mean_absolute_difference_in_changes_between_members_as_percent_of_their_mean_size": 18.0}, "PBEsol against r²SCAN+rVV10": {"on_each_member's_sign": {"agree": 4, "disagree": 0}, "on_each_pair's_order": {"agree": 6, "disagree": 0}, "mean_difference": -9.47, "mean_absolute_difference_as_percent_of_the_mean_size": 4.7, "mean_absolute_difference_in_changes_between_members_as_percent_of_their_mean_size": 16.7}, "LDA against r²SCAN+rVV10": {"on_each_member's_sign": {"agree": 4, "disagree": 0}, "on_each_pair's_order": {"agree": 6, "disagree": 0}, "mean_difference": -175.0, "mean_absolute_difference_as_percent_of_the_mean_size": 87.7, "mean_absolute_difference_in_changes_between_members_as_percent_of_their_mean_size": 8.9}, "one-shot HSE06 against r²SCAN+rVV10": {"on_each_member's_sign": {"agree": 4, "disagree": 0}, "on_each_pair's_order": {"agree": 6, "disagree": 0}, "mean_difference": 91.9, "mean_absolute_difference_as_percent_of_the_mean_size": 46.0, "mean_absolute_difference_in_changes_between_members_as_percent_of_their_mean_size": 28.8}}}, {"quantity": "the energy of the change from the bare film, against free H2O at 0 K, in eV for each (H2O taken up)", "methods_and_checks": ["Single points, in VASP unless another code is named, on r²SCAN+rVV10 structures that the learned potential PET-MAD searched, at 0 K with static nuclei. One-shot HSE06 is HSE06's energy and levels on r²SCAN+rVV10's orbitals, without self-consistency. r²SCAN+rVV10's adsorption energies of water, with no vibrations, against 10 heats measured on oxides' powders: 39% off on average (our mark is 25%), and 10 are too large in size; the changes between them are 59% off (mark 50%), and 26 of 33 go the right way. This missed our marks. r²SCAN+rVV10's adsorption energies of water and ammonia, with no vibrations, against 6 from thermal desorption off single faces of TiO2 and MgO: 24% off on average (our mark is 25%), and 5 are too large in size; the changes between them are 40% off (mark 50%), and 6 of 6 go the right way. This met our marks. r²SCAN+rVV10's surface energies with water, against 7 measured on powders: 62% off on average (our mark is 25%), and 0 are too large in size; the changes between them are 92% off (mark 50%), and 13 of 17 go the right way. This missed our marks. A search with twice the effort, from another seed, found a lower form, by over 0.02 J/m², in 3 of 34 films with an ending or moved ions that keep their phase. The largest gain was 0.09 J/m², or 8% of their mean surface energy. The records give the forms so found, but a film with no such start may have missed as much."], "members": [{"member": "monoclinic (P2₁/c), (-111)", "note": "Some of its molecules are on no cation, and its levels depend on how those are turned, so they aren't compared.", "r²SCAN+rVV10": -1.093, "r²SCAN": -0.96, "PBEsol": -0.987, "LDA": -1.34, "one-shot HSE06": -0.806}, {"member": "monoclinic (P2₁/c), (111)", "note": "It lies on another cut of the crystal than the one that breaks the fewest bonds, on which it ended higher or left its phase. Its cut leaves part of a rumpled layer on each face, so each of its layers here joins parts of two. Like films may lie on either cut, and a difference between them can be mainly due to that. The bare film that its change counts from lies on another cut of the crystal, so that change includes rearranging the film from one cut to the other. Some of its molecules are on no cation, and its levels depend on how those are turned, so they aren't compared.", "r²SCAN+rVV10": -1.21, "r²SCAN": -1.071, "PBEsol": -1.08, "LDA": -1.477, "one-shot HSE06": -0.9}, {"member": "polar orthorhombic (Pca2₁), (111)", "note": "Its faces have over 11 μC/cm² of uncancelled charge. Some of its molecules are on no cation, and its levels depend on how those are turned, so they aren't compared.", "r²SCAN+rVV10": -1.121, "r²SCAN": -0.982, "PBEsol": -1.004, "LDA": -1.378, "one-shot HSE06": -0.821}, {"member": "tetragonal (P4₂/nmc), (101)", "note": "The bare film that its change counts from is only metastable, 0.03 J/m² over one that has left the phase, in r²SCAN+rVV10. Some of its molecules are on no cation, and its levels depend on how those are turned, so they aren't compared.", "r²SCAN+rVV10": -1.113, "r²SCAN": -0.983, "PBEsol": -0.999, "LDA": -1.362, "one-shot HSE06": -0.831}], "agreement": {"margin": 0.03, "all methods": {"on_each_member's_sign": {"agree": 4, "disagree": 0}, "on_each_pair's_order": {"agree": 3, "disagree": 0, "too_close_to_tell": 3}}, "r²SCAN against r²SCAN+rVV10": {"on_each_member's_sign": {"agree": 4, "disagree": 0}, "on_each_pair's_order": {"agree": 3, "disagree": 0, "too_close_to_tell": 3}, "mean_difference": 0.135, "mean_absolute_difference_as_percent_of_the_mean_size": 11.9, "mean_absolute_difference_in_changes_between_members_as_percent_of_their_mean_size": 9.2}, "PBEsol against r²SCAN+rVV10": {"on_each_member's_sign": {"agree": 4, "disagree": 0}, "on_each_pair's_order": {"agree": 3, "disagree": 0, "too_close_to_tell": 3}, "mean_difference": 0.117, "mean_absolute_difference_as_percent_of_the_mean_size": 10.3, "mean_absolute_difference_in_changes_between_members_as_percent_of_their_mean_size": 20.9}, "LDA against r²SCAN+rVV10": {"on_each_member's_sign": {"agree": 4, "disagree": 0}, "on_each_pair's_order": {"agree": 3, "disagree": 0, "too_close_to_tell": 3}, "mean_difference": -0.255, "mean_absolute_difference_as_percent_of_the_mean_size": 22.5, "mean_absolute_difference_in_changes_between_members_as_percent_of_their_mean_size": 18.9}, "one-shot HSE06 against r²SCAN+rVV10": {"on_each_member's_sign": {"agree": 4, "disagree": 0}, "on_each_pair's_order": {"agree": 3, "disagree": 0, "too_close_to_tell": 3}, "mean_difference": 0.295, "mean_absolute_difference_as_percent_of_the_mean_size": 26.0, "mean_absolute_difference_in_changes_between_members_as_percent_of_their_mean_size": 27.0}}}, {"quantity": "the mean surface stress, in N/m", "methods_and_checks": ["Single points, in VASP unless another code is named, on r²SCAN+rVV10 structures that the learned potential PET-MAD searched, at 0 K with static nuclei. One-shot HSE06 is HSE06's energy and levels on r²SCAN+rVV10's orbitals, without self-consistency. It hasn't been checked against measurements. A search with twice the effort, from another seed, found a lower form, by over 0.02 J/m², in 3 of 34 films with an ending or moved ions that keep their phase. The largest gain was 0.09 J/m², or 8% of their mean surface energy. The records give the forms so found, but a film with no such start may have missed as much."], "members": [{"member": "monoclinic (P2₁/c), (-111)", "note": "Some of its molecules are on no cation, and its levels depend on how those are turned, so they aren't compared.", "r²SCAN+rVV10": 1.34}, {"member": "monoclinic (P2₁/c), (111)", "note": "It lies on another cut of the crystal than the one that breaks the fewest bonds, on which it ended higher or left its phase. Its cut leaves part of a rumpled layer on each face, so each of its layers here joins parts of two. Like films may lie on either cut, and a difference between them can be mainly due to that. The bare film that its change counts from lies on another cut of the crystal, so that change includes rearranging the film from one cut to the other. Some of its molecules are on no cation, and its levels depend on how those are turned, so they aren't compared.", "r²SCAN+rVV10": -0.53}, {"member": "polar orthorhombic (Pca2₁), (111)", "note": "Its faces have over 11 μC/cm² of uncancelled charge. Some of its molecules are on no cation, and its levels depend on how those are turned, so they aren't compared."}, {"member": "tetragonal (P4₂/nmc), (101)", "note": "The bare film that its change counts from is only metastable, 0.03 J/m² over one that has left the phase, in r²SCAN+rVV10. Some of its molecules are on no cation, and its levels depend on how those are turned, so they aren't compared.", "r²SCAN+rVV10": 0.19}]}]}